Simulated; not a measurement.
{"formula": "AlCl3", "space_group": "C2/m", "property": "band gap under pressure", "method": {"name": "r²SCAN+rVV10, from cells of slightly less and more volume with the shape and atoms relaxed, at 0 K", "program": "dft", "known_error": "In our tests of r²SCAN on nine mostly stiff crystals without moments, the gap's dE/d ln V was on average 1.0 eV from the measured one and its dE/dP 7 meV per GPa, though a soft crystal's error per GPa can be many times that."}, "notes": ["Its molecules, chains or layers are only weakly bound to one another, so the modulus, and any slope per GPa, is rough.", "The remaining notes are on the crystal's structure and ground state.", "The gap of a halide in r²SCAN+rVV10 is typically 25 to 35% too narrow, by our tests."], "values": {"gap_slope_with_pressure_meV_per_GPa": -126, "gap_slope_with_log_volume_eV": 2.5, "least_direct_gap_slope_with_log_volume_eV": 1.99, "hydrostatic_bulk_modulus_GPa": 19.9}, "structure": {"cell": {"a": 5.924, "b": 10.254, "c": 6.12, "beta": 108.36}, "sites": [["Al", "4g", 0, 0.1665, 0], ["Cl", "4i", 0.2165, 0, 0.2294], ["Cl", "8j", 0.2478, 0.1783, 0.7727]], "relaxed_in": "r²SCAN+rVV10", "starting_structure": "a measured one from the Crystallography Open Database"}, "ground_state": {"method": "r²SCAN+rVV10", "program": "dft", "energy_above_hull_meV_per_atom": 0, "band_gap_eV": 5.77, "magnetic_order": "none"}, "notes_on_the_results": {"notes": ["With 2% less and more volume (steps of 0.02 in ln V), and the shape and atoms relaxed, the pressure changes by +0.44 and −0.36 GPa, which is a bulk modulus of 19.9 GPa. Each 1% of volume changes a by 0.16%, b by 0.16% and c by 0.61%, and the angles too.", "The r²SCAN+rVV10 gap changes by −52 meV when squeezed and by +48 meV when stretched, so dE/d ln V is 2.50 eV and dE/dP is −125.8 meV per GPa.", "The least direct gap changes by −41 meV when squeezed and by +39 meV when stretched, so its dE/d ln V is 1.99 eV and its dE/dP is −100.2 meV per GPa."]}, "run_times": {"this_property": ["r²SCAN+rVV10 relaxation in a fixed cell, 9 runs (8 atoms, 240 k-points): from 6 s (1 step) to 16 s (2 steps) on 16 vCPUs (AMD EPYC), summing to 96 s.", "r²SCAN+rVV10 single point with band energies, 3 runs (8 atoms, 60 k-points, bands at 52 k-points): 10 s each on 4 vCPUs (AMD EPYC), summing to 30 s.", "Together these used 28 vCPU-minutes."]}}